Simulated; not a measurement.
{"formula": "Ag3Hg2In3Te8", "space_group": "P-4", "property": "refractive index and optical absorption", "method": {"name": "r²SCAN with spin–orbit coupling, by independent particles, with the shift that would give HSE06's gap without the coupling, and without excitons, local fields or phonons", "program": "dft"}, "notes": ["Optical spectrum by independent particles, in the DFT code with r²SCAN and spin–orbit coupling, on the structure that r²SCAN+rVV10 relaxed, without excitons, local fields or phonons. Each transition is smeared by 0.1 eV, which limits how well an onset is placed.", "The remaining notes are on the crystal's structure and ground state.", "The ground state's band edges weren't searched for again with spin–orbit coupling, so its gap with that may be too wide. The ground state's two gaps alone don't show whether spin–orbit coupling has inverted the bands.", "r²SCAN+rVV10 puts Cu's and Ag's filled d levels too high, so such a compound's gap is typically 0.6 to 1.1 eV too narrow, and can close.", "With spin–orbit coupling a gap in r²SCAN+rVV10 is usually too narrow, unless the bands are inverted, so it needn't be nearer the real one than the gap without."], "caution": "Some of these results are doubtful; see the notes after them.", "structure": {"cell": {"a": 6.488, "c": 12.83}, "sites": [["Ag", "1a", 0, 0, 0], ["Ag", "2g", 0, 0.5, 0.2454], ["Hg", "1b", 0, 0, 0.5], ["Hg", "1d", 0.5, 0.5, 0.5], ["In", "1c", 0.5, 0.5, 0], ["In", "2g", 0, 0.5, 0.7504], ["Te", "4h", 0.2463, 0.2478, 0.1237], ["Te", "4h", 0.2452, 0.747, 0.3711]], "relaxed_in": "r²SCAN+rVV10", "starting_structure": "a calculated one from the Materials Project"}, "values": {"refractive_index_at_589_nm": null, "onset_of_direct_absorption_at_1_per_μm_eV": null}, "ground_state": {"method": "r²SCAN+rVV10", "program": "dft", "energy_above_hull_meV_per_atom": 3, "magnetic_order": "none"}, "notes_on_the_results": {"notes": ["Since the unshifted direct gap with the coupling is so narrow, none of the figures in these notes is given as a value.", "Every transition is moved up by 0.40 eV, which without the coupling would make the least direct gap 0.69 eV, as in HSE06. The coupling narrows r²SCAN's least direct gap by 0.20 eV, to 0.10 eV, which the shift makes 0.50 eV. It narrows r²SCAN's band gap by 0.20 eV, and the same change turns the 0.69 eV in HSE06 into 0.50 eV.", "Averaged over polarisations, absorption reaches 1 per μm (10⁴ cm⁻¹) at 0.50 eV, which is at the band gap of 0.50 eV, and 10 per μm at 0.50 eV. At 589 nm (2.10 eV) it is 21 per μm.", "Up to 7 eV, the mean ε₂ has peaks of 2.5 at 1.1 eV, 8.2 at 2.4 eV and 11 at 5.0 eV.", "With the ions held, the mean permittivity is 20.26 in the static limit, for a long-wave index of 4.50 and a birefringence of 0.659. At 589 nm the mean refractive index is 3.48 (3.50 across c and 3.43 along c), with a birefringence of 0.062. That photon's energy lies above the direct gap, so the index there is the real part of a complex one, and can change fast with the wavelength. The mean index doesn't rise from 656 nm to 486, where it is 3.38 and 3.06, so it has no Abbe number.", "Sunlight (AM1.5G) offers 66.8 mA/cm² above the band gap of 0.50 eV, of which a film 500 nm thick on a mirror, with no reflection at its front, absorbs 61.4. With only the radiative loss of a perfect absorber with that gap, the film's efficiency would be 13.4%.", "Without the coupling, by the same functional and shift, absorption would reach 1 per μm at 0.69 eV, which is at its band gap of 0.69 eV; at 589 nm the absorption would be 17 per μm and the index 3.64; the film's efficiency would be 20.9%.", "The shift exceeds the unshifted direct gap with the coupling, so the strength of the absorption near the edge is uncertain. With the coupling the unshifted direct gap is under 0.15 eV. In this sum one k-point at so narrow a gap stands for its whole cell of the mesh, or is missed, so the absorption near the edge and the permittivity can be out several times over."], "on_the_method": {"known_error": "Our tests don't cover a spectrum that fails its checks."}}, "run_times": {"this_property": ["r²SCAN single point, 2 runs (16 atoms): 17 s (16 k-points) and 35 s (64 k-points) on 4 vCPUs (Intel Xeon).", "r²SCAN single point with band energies, 3 runs (16 atoms, 64 k-points): from 25 s (bands at 3 k-points) to 2.4 min (bands at 54 k-points) on 4 vCPUs (Intel Xeon), summing to 3.8 min.", "HSE06 single point (16 atoms, 54 k-points): 58 s on 32 vCPUs (AMD EPYC).", "HSE06 single point (16 atoms, 54 k-points): 2.8 min on 32 vCPUs (Intel Xeon).", "HSE06 single point with band energies (16 atoms, 54 k-points, bands at 5 k-points): 68 s on 32 vCPUs (AMD EPYC).", "r²SCAN+SOC single point with band energies (16 atoms, 36 k-points, with a search for the band edges over many further k-points): 34 s on 16 vCPUs (AMD EPYC).", "r²SCAN+SOC ground state and band symmetries (16 atoms, 32 k-points): 3.7 min on 16 vCPUs (AMD EPYC).", "r²SCAN+SOC single point with independent-particle optics (16 atoms, 64 k-points, 512-point k-mesh for the optics, 186 empty bands): 69 min on 16 vCPUs (AMD EPYC).", "r²SCAN single point with independent-particle optics (16 atoms, 64 k-points, 512-point k-mesh for the optics, 93 empty bands): 4.5 min on 16 vCPUs (AMD EPYC).", "r²SCAN single point with independent-particle optics (16 atoms, 64 k-points, 93 empty bands): 33 min on 4 vCPUs (AMD EPYC).", "Together these used 26 vCPU-hours."]}}